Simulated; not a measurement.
{"formula": "CaYIrGa", "space_group": "Amm2", "property": "Bader charges", "method": {"name": "r²SCAN, with Bader's analysis of the density", "program": "our DFT code", "known_error": "In our tests on over 100 crystals, our DFT code's and VASP's mean charges of an element differed by 0.01 e in the median, and by about 0.3 e at most, in perchlorates, where our DFT code's match a calculation with all the electrons."}, "notes": ["A Bader charge is not an oxidation state: in a salt it's usually smaller, and in an alloy it also counts how the atoms share the space.", "Our own script averages the atoms' charges, and gives any maximum of the density on a bond between two like atoms of a non-metal or metalloid to those atoms.", "Electrons between the atoms, as in an electride, count as an atom's unless the density has a maximum there.", "The values leave out spin–orbit coupling."], "values": {"mean_charges_e": {"Ca": 1.33, "Y": 1.61, "Ir": -2.15, "Ga": -0.79}, "mean_basin_volumes_Å3": {"Ca": 14.5, "Y": 17.4, "Ir": 34.2, "Ga": 26.6}}, "structure": {"cell": {"a": 4.034, "b": 4.105, "c": 11.208}, "sites": [["Ca", "2a", 0, 0, 0], ["Y", "2b", 0.5, 0, 0.2886], ["Ir", "2a", 0, 0, 0.7232], ["Ga", "2b", 0.5, 0, 0.5883]], "relaxed_in": "r²SCAN", "starting_structure": "a calculated one from the Alexandria database"}, "ground_state": {"method": "r²SCAN", "program": "our DFT code", "energy_above_hull_meV_per_atom": 70, "magnetic_order": "none"}, "run_times": {"this_property": ["Our DFT code, r²SCAN single point with Bader charges (4 atoms, 2,304 k-points): 64 s on 4 vCPUs (AMD EPYC)."]}}